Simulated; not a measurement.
{"formula": "Rb3Cu2Cl7", "space_group": "Ccce", "property": "magnetic ground state among collinear orders", "method": {"name": "r²SCAN+U+rVV10 (U = 3 eV on Cu)", "program": "dft", "known_error": "It can choose the wrong order, or give one to a crystal that really has none, and on three antiferromagnets of divalent Cu in our tests, r²SCAN with a U made the strongest coupling 1.3 to 1.9 times the measured one. Its competing phases and elements may have used one too. Put on one zero, their energies agreed within 0.13 meV per atom in nine of ten, but about one magnetic run in fifty ended in another state."}, "notes": ["The moments are spins alone, and a site's is that within a sphere whose radius is about 0.4 of its atom's shortest bond.", "A label such as Cl2 counts that element's sites, in the structure's order.", "In our tests on five chlorides and bromides, the gap in r²SCAN with a U was up to 1.5 eV too narrow."], "caution": "Some of these results are doubtful; see the notes after them.", "values": {"magnetic_order": "antiferromagnetic", "kind_of_order_is_decided_in_this_method": true, "net_moment_μB_per_formula_unit": 0.0, "site_moments_μB": {"Cu": [0.54, -0.54], "Cl2": [0.08, -0.08], "Cl3": [0.07, -0.07]}, "list_of_orders": [{"order": "the ground state's order (spins opposed in all of the Cu–Cu pairs at 4.86 Å, none at 5.00 Å, none at 7.07 Å and all at 8.43 Å)", "energy_meV_per_magnetic_atom": -67}, {"order": "spins opposed in all of the Cu–Cu pairs at 4.86 Å, none at 5.00 Å, none at 7.07 Å and none at 8.43 Å", "energy_meV_per_magnetic_atom": -67}, {"order": "spins opposed in all of the Cu–Cu pairs at 4.86 Å, half at 5.00 Å, half at 7.07 Å and half at 8.43 Å", "energy_meV_per_magnetic_atom": -61}, {"order": "spins opposed in all of the Cu–Cu pairs at 4.86 Å, half at 5.00 Å, all at 7.07 Å and half at 8.43 Å", "energy_meV_per_magnetic_atom": -60}, {"order": "spins opposed in all of the Cu–Cu pairs at 4.86 Å, all at 5.00 Å, none at 7.07 Å and all at 8.43 Å", "energy_meV_per_magnetic_atom": -53}, {"order": "parallel spins", "energy_meV_per_magnetic_atom": 0}]}, "structure": {"origin_choice": 2, "cell": {"a": 7.083, "b": 24.897, "c": 7.083}, "sites": [["Rb", "4a", 0, 0.25, 0.25], ["Rb", "8f", 0, 0.0705, 0.25], ["Cu", "8f", 0, 0.6539, 0.25], ["Cl", "4b", 0, 0.25, 0.75], ["Cl", "8f", 0, 0.56, 0.25], ["Cl", "16i", 0.2243, 0.1569, 0.5257]], "relaxed_in": "r²SCAN+U+rVV10 (U = 3 eV on Cu)", "starting_structure": "a measured one from the Crystallography Open Database"}, "ground_state": {"method": "r²SCAN+U+rVV10", "program": "dft", "energy_above_hull_meV_per_atom": 0}, "notes_on_the_results": {"notes": ["By their coarse meshes of k-points, the list's energies can be several meV off.", "Spins are opposed in all of the Cu–Cu pairs at 4.79 Å and in none at 5.01 Å. The spins form alternating (010) layers, 4.8 to 7.7 Å apart. The pairs that Cl bridges at over 140° are Cu–Cl–Cu at 4.79 Å (180°), all opposed; and Cu–Cl–Cu at 5.01 Å (176°), all parallel.", "This is the lowest state found from 14 collinear starts. The list's distances and energies, per Cu, are from rougher runs with fewer k-points, on the structure relaxed from parallel spins. With the two compared states relaxed and with the full k-points, this state lies 71 meV per Cu below parallel spins. The list leaves out further states, from −53 up.", "The electrons with a U may settle in several states, and this is the lowest that a search found in this cell."]}}